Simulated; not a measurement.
{"formula": "BaMoO4", "space_group": "I4_1/a", "property": "the elastic constants, and the bulk, shear and Young's moduli", "method": {"name": "small strains, starting from the crystal as relaxed in rVV10", "program": "VASP 6.6.1", "run_in": "rVV10", "as_run": ["VASP strained the relaxed crystal, in rVV10."], "in_general": "The cell is strained slightly along each independent direction, its atoms are relaxed, and the elastic constants are read from the stresses, in the ground state's own method and magnetic order. The moduli are Hill's means for a dense polycrystal at 0 K. They say how a perfect crystal gives at first, and nothing of when it yields or breaks. Our DFT code, VASP or ABINIT gives the forces and stresses, and our own scripts fit the constants to them. Outside our DFT code they also relax the atoms, and they correct VASP's stress for its cutoff."}, "notes": ["VASP strained the relaxed crystal, in rVV10."], "values": {"bulk_modulus_in_GPa": 66, "shear_modulus_in_GPa": 26, "Young's_modulus_in_GPa": 69}, "structure": {"origin_choice": 2, "cell": {"a": 5.631, "c": 12.801}, "sites": [["Ba", "4a", 0, 0.25, 0.125], ["Mo", "4b", 0, 0.25, 0.625], ["O", "16f", 0.1232, 0.0159, 0.7032]], "relaxed_in": "rVV10", "starting_structure": "a measured one from the Crystallography Open Database"}, "notes_on_the_results": {"notes": ["Elastic constants in GPa (atoms relaxed under strains of about 1%, x along a and y in the plane of a and b): C₁₁ = 98.9, C₁₂ = 59.2, C₁₃ = 47.7, C₃₃ = 88.7, C₄₄ = 29.2, C₆₆ = 36.2, C₁₆ = −11.3.", "A polycrystal, by Hill's mean: bulk modulus 65.8 GPa, shear modulus 26.0 GPa, Young's modulus 69.0 GPa, Poisson's ratio 0.33."]}, "run_times": {"this_calculation": ["The learned potential PET-OMat, finite-difference Hessian to precondition DFT's relaxation, 5 runs (12 atoms): 8 to 12 s each on 4 vCPUs (Intel Xeon), summing to 50 s.", "VASP, rVV10 relaxation in a fixed cell for the elastic constants, 5 runs (12 atoms, 5×5×5 k-mesh): from 2.2 min (2 steps) to 12 min (4 steps) on 16 vCPUs (Intel Xeon), summing to 34 min.", "Together these used 9.0 vCPU-hours."]}}